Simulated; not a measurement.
{"title": "A matched pair for the selective deposition of HfO₂: Hf(NMe₂)₄, with EtOH as the inhibitor, on W(110) and on Si₃N₄", "precursor": "Hf(NMe₂)₄ [tetrakis(dimethylamido)hafnium]", "inhibitor": "EtOH [ethanol]", "co-reactant": "H₂O [water]", "series": ["Selective deposition: each precursor, after EtOH [ethanol], on two surfaces. The first is bare W(110), and the second is amorphous Si₃N₄ with 4.3 NH₂ and 4.3 NH per nm²", "Selective deposition: Hf(NMe₂)₄ [tetrakis(dimethylamido)hafnium], after each inhibitor, on two surfaces. The first is bare W(110), and the second is amorphous Si₃N₄ with 4.3 NH₂ and 4.3 NH per nm²", "Selective deposition: Hf(NMe₂)₄ [tetrakis(dimethylamido)hafnium], after EtOH [ethanol], on two surfaces. The first is bare W(110), and the second is each member in turn"], "method": "Plane-wave PAW DFT, on periodic slabs. Learned potentials quenched any glass and proposed the poses and paths, and r²SCAN+rVV10 refined the lowest, so it gives the structures, bond lengths and charges. The other functionals' energies are single points on those structures, with hybrids only where the slab has a gap. A lower pose or path may exist, and only a few sorts of first reaction were searched. On a layer those were up to three sorts at what is left of the surface, and one attack on the inhibitor.", "known_errors": "Such calculations failed our test of whether they predict a measured selectivity. A kinetic rule, which we fixed beforehand, turned their energies into a call of growth on one surface, on the other, or with no selectivity. It was right for 22 of 50 published cases (44%), where always saying “no selectivity” is right for 25. Of the 25 selective cases it got 6 and had 3 backwards, and it called 9 of the other 25 selective. Where all the functionals agreed it was right for 19 of 38. On 24 further cases it got 11, as does that same guess. This tests the slabs, the energies and that rule together, and says nothing of any one energy's accuracy. The simpler comparisons of rates that are given here weren't tested themselves, and neither they nor the methods' agreement should be read as a forecast of whether or where a film grows. Each surface is one small, ideal patch, which is taken to stay as it is. A rate is that of the most reactive site that was found, however scarce, so a face with few such sites can seem as reactive as one with many. Steps, grain boundaries, dirt, later reactions, the precursor's decomposition in the gas and the growth of nuclei are left out, so a ratio of first steps' rates isn't a film's selectivity. This method's transition states missed our check against measurements: r²SCAN+rVV10 put 18 of 19, mostly of small molecules on silicon and metals, lower against the gas than experiments do, and was off by 0.38 eV on average (76% of their mean size, or 3.7 decades in a rate at 250 °C), and rev-vdW-DF2 by 0.30 eV (59%). A second check judged r²SCAN+rVV10's mean errors by pass marks that we fixed beforehand. Its measurements are mostly of small molecules, and its desorptions mostly of weakly bound ones, near 200 K. The 55 free-energy barriers to desorption from metals were 22% off, mostly too high, which passes, but is no better than guessing one value for all (rev-vdW-DF2 was 30% off, mostly too low, and misses). Without Au and Ag r²SCAN+rVV10's error is 32%, which would miss. The 31 on bare oxides and graphite were 18% off, which passes (rev-vdW-DF2 was 29% off, and misses). The 20 prefactors of desorption were 1.5 decades off, mostly too high, which only just passes, but is no better than guessing one value for all. The 16 free-energy barriers to a first reaction on metals were 26% off, mostly too low, which misses (rev-vdW-DF2 was 26% off, mostly too low, and misses). The 14 free-energy barriers to a layer's decomposition on metals were 51% off, mostly too high, which misses, and is no better than guessing one value for all (rev-vdW-DF2 was 50% off, and misses). The worst was four times too high, in a perfect layer that left its fragments no free site, and 3 more layers gave no value. The 10 chances that a precursor reacts at a collision were 4.2 decades off, too high in 8, which misses, and is no better than guessing one value for all (rev-vdW-DF2 was 4.0 decades off, too high in 8, and misses). About half of those references are our estimates from the dose that saturates a face, whereas the calculation is for its best site. The 12 chances that H₂ or CH₄ reacts at a collision with a metal were 1.6 decades off, too high in 12, which passes (rev-vdW-DF2 was 1.0 decades off, too high in 10, and passes). The 43 full layers' densities were 27% off, which misses. On metals the outcome was right for 42 of 43 molecules that react on heating, and 18 of 27 that leave whole, which misses. Another 5 of its slowest cases hadn't ended. No rate was checked for a precursor of Mo, Ru or Hf, on a native oxide, or for any precursor on a layer. The Si₃N₄ slab isn't in its lowest form. The values here count from the slab as it was prepared, unless they say otherwise.", "definitions": "Energies are electronic ones, in eV, with no zero-point term. A binding energy, a top and a reaction energy count from the surface and the molecule apart, and are negative where they lie lower. A reaction's top is its highest saddle, or what stands in for one, and its products may lie higher still. Its barrier is that top above the whole molecule's bound state, as it's given. No barrier was searched between that state and the gas or a path's start, so the desorption barrier is taken as the binding's size. A reaction's values are those of the site where its path was followed, and its product may lie lower at another. A table of the fastest reaction's rates takes each method's own fastest at each temperature. But on a layer each reaction's way in from the gas was followed too, and gives the top where it's the harder step. A layer's loss counts from the intact layer, with any co-reactant apart. It's that of one of the better-held molecules, so a weaker one may go sooner, and the last ones later. A method that has no value for it is given r²SCAN+rVV10's in the fates. Those and the uptakes are a freshly dosed layer's, before any co-reactant. A star marks what is bound to the surface, and ·H a molecule or ligand that has taken up a hydrogen.", "rates": {"about": "Rates are by transition-state theory, from each named method's energies on r²SCAN+rVV10's structures, with a value for each temperature. The spread is the range of the methods' logarithms. rev-vdW-DF2 and optB88-vdW are close kin, so their agreement shows little. Gases are ideal, with their translation, rigid rotation, symmetry number and spin. Calculated vibrations are r²SCAN+rVV10's harmonic ones, of the whole molecule and of the surface's light atoms that it engages. A small imaginary one counts as real, and any under 50 cm⁻¹ is raised to that. Estimated vibrations come from a rule of ours, which turns a gas's rigid motions into soft vibrations and is fitted to calculated ones, so their prefactors are only typical ones. On 919 calculated states, most of them outside that fit, it misses the free energy's thermal part by 12% on average (about 13-fold in a rate at 280 °C), and by far more with bulky ligands, so it's shifted to match a like calculated state where there is one. For a bulky precursor that is bonded or reacting on an insulator's layer, that shift instead comes from fits of ours to how tightly its structure is held, made on about 4,000 calculated states. With each face left out in turn, they miss those states' thermal part by 5% on average (about threefold in a rate at 250 °C). They're less sure in the most crowded states, and at a top that is no saddle. On a conductor's layer the same fits are used, and are less sure, since they were made on insulators. They're corrected there by half of their mean miss on the clean face, for that precursor or else for others. Every site is taken to cover 0.2 nm², to match the calculated one, to ignore its neighbours and to trap each molecule that strikes it while it's empty. Desorption follows from that by detailed balance. “At once” marks a constant over kT/h, about 10¹³ s⁻¹, where this theory fails and no spread is given. A reaction's rate is how fast an unreacted site is converted for good, if that were its only reaction. A product can fall back until its by-product leaves, or until a further step uses it up, which is assumed to take a second. Only the time that a site spends unreacted is counted, so a rate can exceed that step's. A layer's group that leaves as a molecule counts as lost only once it's in the gas. An H atom that splits off an arriving molecule on a metal is assumed not to return. The rate includes the wait for a molecule, so it can't exceed the collisions, and methods that all reach that limit may still differ on the barrier. Tunnelling, other conformers and a weakly bound molecule's free gliding are left out, so the spread isn't the whole error. These are single steps on an ideal face, and not rates of growth.", "celsius": [150, 250, 350], "pressures_Pa": {"precursor": 10, "inhibitor": 100, "co-reactant": 100}}, "surfaces": {"W(110)": {"is": "bare W(110)", "work_function_eV": {"r²SCAN+rVV10": 4.99}}, "Si₃N₄": {"is": "amorphous Si₃N₄ with 4.3 NH₂ and 4.3 NH per nm²", "note": "This is one patch of 1.2 nm² of one glass, whose sites differ from each other and from other patches'. Its top has tetrahedra that share an edge, which may be unusually reactive.", "slab's_band_edges_from_the_vacuum_eV": {"r²SCAN+rVV10": {"highest_filled": -4.53, "lowest_empty": -0.76}, "HSE06-D3(BJ)": {"highest_filled": -5.15, "lowest_empty": -0.75}}}}, "precursor_on_the_clean_surfaces": {"W(110)": {"cell": "1.13 nm², 64 atoms before the gas, 3×3 k-points and 510 eV", "whole_molecule": {"held_by": "3 bonds between its Hf and the face's W and 3 bonds between its N and the face's W", "shortest_distances_Å": {"its Hf to the face's W": 2.97, "its N to the face's W": 2.3}, "its_most_stretched_bond": "Hf–N, by 7%", "bader_charge_of_the_bound_molecule_e": -0.37, "binding_energy_eV": {"r²SCAN+rVV10": -4.02, "rev-vdW-DF2": -3.41, "optB88-vdW": -3.36, "spread": "0.66 eV (16%)"}, "vibrations": "calculated", "desorption": {"log10_prefactor_per_second_at_250_C": 23.8, "log10_rate_constant_per_second": {"r²SCAN+rVV10": [-23.7, -14.6, -8.5], "rev-vdW-DF2": [-16.6, -8.8, -3.6], "optB88-vdW": [-15.9, -8.3, -3.2], "spread": [7.8, 6.3, 5.3]}}}, "fastest_reaction_by_r²SCAN+rVV10_at_250_C": {"equation": "Hf(NMe₂)₄ → C₈H₂₃HfN₄* + H*, by C–H scission", "sort": "scission of one of its C–H bonds", "lengths_at_its_top_Å": {"C–H, parting": 1.48}, "bader_charge_of_the_gas's_atoms_at_its_end_e": -1.24, "barrier_eV": {"r²SCAN+rVV10": 0.4, "rev-vdW-DF2": 0.37, "optB88-vdW": 0.44, "spread": "0.07 eV (18%)"}, "top_eV": {"r²SCAN+rVV10": -3.62, "rev-vdW-DF2": -3.04, "optB88-vdW": -2.92, "spread": "0.70 eV (19%)"}, "reaction_energy_eV": {"r²SCAN+rVV10": -4.89, "rev-vdW-DF2": -4.13, "optB88-vdW": -3.96, "spread": "0.93 eV (19%)"}, "vibrations": "calculated", "log10_prefactor_per_second_at_250_C": 13.2}, "log10_rate_of_the_fastest_reaction_per_site_per_second": {"r²SCAN+rVV10": [4.1, 4.1, 4.0], "rev-vdW-DF2": [4.1, 4.1, 4.0], "optB88-vdW": [4.1, 4.1, 4.0], "spread": [0.0, 0.0, 0.0]}, "other_reactions": [{"equation": "Hf(NMe₂)₄ → Hf(NMe₂)₃* + NMe₂*", "doubts": ["Some of these results are doubtful; see the notes after them."], "r²SCAN+rVV10": {"reaction_energy_eV": -4.24}, "notes_on_the_results": {"doubts": ["At 250 °C its product mostly falls back.", "One of its bonds parts where no saddle was located, so its saddle is that of another stage."]}}]}, "Si₃N₄": {"cell": "1.16 nm², 105 atoms before the gas, 1×1 k-points and 510 eV", "doubts": ["Some of these results are doubtful; see the notes after them."], "whole_molecule": {"held_by": "1 bond between its N and the face's Si and 2 bonds between its Hf and the face's N", "shortest_distances_Å": {"its N to the face's Si": 1.94, "its Hf to the face's N": 2.43}, "its_most_stretched_bond": "Hf–N, by 20%", "bader_charge_of_the_bound_molecule_e": -0.08, "binding_energy_eV": {"r²SCAN+rVV10": -1.25, "rev-vdW-DF2": -0.98, "optB88-vdW": -1.29, "HSE06-D3(BJ)": -1.34, "ωB97M-V": -1.46, "spread": "0.48 eV (38%)"}, "vibrations": "calculated", "desorption": {"log10_prefactor_per_second_at_250_C": 23.6, "log10_rate_constant_per_second": {"r²SCAN+rVV10": [10.5, 13.0, "at once"], "rev-vdW-DF2": ["at once", "at once", "at once"], "optB88-vdW": [9.9, 12.6, "at once"], "HSE06-D3(BJ)": [9.3, 12.1, "at once"], "ωB97M-V": [7.9, 10.9, 13.0]}}}, "fastest_reaction_by_r²SCAN+rVV10_at_250_C": {"equation": "N–H* + Hf(NMe₂)₄ → N–Hf(NMe₂)₃* + HNMe₂", "doubts": ["Some of these results are doubtful; see the notes after them."], "sort": "exchange of its NMe₂ with the face's N–H", "lengths_at_its_top_Å": {"N–H, parting": 1.32, "H–N, forming": 1.27, "Hf–N, forming": 2.56}, "barrier_eV": {"r²SCAN+rVV10": 0.34, "rev-vdW-DF2": 0.35, "optB88-vdW": 0.35, "HSE06-D3(BJ)": 0.41, "ωB97M-V": 0.47, "spread": "0.13 eV (38%)"}, "top_eV": {"r²SCAN+rVV10": -0.91, "rev-vdW-DF2": -0.63, "optB88-vdW": -0.94, "HSE06-D3(BJ)": -0.93, "ωB97M-V": -0.99, "spread": "0.36 eV (40%)"}, "reaction_energy_with_the_by_product_in_the_gas_eV": {"r²SCAN+rVV10": -0.33, "rev-vdW-DF2": -0.21, "optB88-vdW": -0.4, "HSE06-D3(BJ)": -0.52, "ωB97M-V": -0.39, "spread": "0.31 eV (94%)"}, "the_same_with_the_product_settled_to_a_lower_form_which_the_rates_do_not_use_eV": {"r²SCAN+rVV10": -1.11, "rev-vdW-DF2": -0.92, "optB88-vdW": -1.14, "HSE06-D3(BJ)": -1.28, "ωB97M-V": -1.27, "spread": "0.36 eV (32%)"}, "desorption_barrier_of_the_by_product_eV": {"r²SCAN+rVV10": 0.65, "rev-vdW-DF2": 0.51, "optB88-vdW": 0.64, "HSE06-D3(BJ)": 0.53, "ωB97M-V": 0.73, "spread": "0.22 eV (34%)"}, "vibrations": "calculated", "log10_prefactor_per_second_at_250_C": 13.1, "notes_on_the_results": {"doubts": ["A neighbouring proton served, and at the path's end its group hasn't got the reacting group's own in return.", "On its path the molecule comes near its periodic image, so the values include that contact."]}}, "log10_rate_of_the_fastest_reaction_per_site_per_second": {"r²SCAN+rVV10": [3.3, 1.8, 0.5], "rev-vdW-DF2": [0.6, -0.8, -1.7], "optB88-vdW": [3.8, 2.1, 0.8], "HSE06-D3(BJ)": [3.8, 2.1, 0.7], "ωB97M-V": [3.9, 2.6, 1.1], "spread": [3.3, 3.4, 2.8]}, "other_reactions": [{"equation": "Hf(NMe₂)₄ → HfC₈H₂₄N₄*, with new covalent bonds, with further changes of bonds", "doubts": ["Some of these results are doubtful; see the notes after them."], "r²SCAN+rVV10": {"reaction_energy_eV": -2.14}, "notes_on_the_results": {"doubts": ["Bonds other than its own changed too, and the energies include that.", "Its reaction energy is that of a lower form of the product, to which no way was calculated."]}}], "notes_on_the_results": {"doubts": ["The bound molecule has a bond far longer than in the gas (Hf–N, by 20%), so it's only loosely called whole."]}}}, "inhibitor_on_the_clean_surfaces": {"W(110)": {"cell": "1.13 nm², 64 atoms before the gas, 3×3 k-points and 540 eV", "whole_molecule": {"held_by": "1 bond between its O and the face's W", "shortest_distances_Å": {"its O to the face's W": 2.19}, "bader_charge_of_the_bound_molecule_e": 0.0, "binding_energy_eV": {"r²SCAN+rVV10": -1.14, "rev-vdW-DF2": -0.96, "optB88-vdW": -1.0, "spread": "0.18 eV (16%)"}, "vibrations": "calculated", "desorption": {"log10_prefactor_per_second_at_250_C": 16.3, "log10_rate_constant_per_second": {"r²SCAN+rVV10": [4.0, 6.3, 7.9], "rev-vdW-DF2": [6.1, 8.0, 9.4], "optB88-vdW": [5.6, 7.7, 9.1], "spread": [2.1, 1.7, 1.5]}}}, "fastest_reaction_by_r²SCAN+rVV10_at_250_C": {"equation": "EtOH → OEt* + H*, by O–H scission", "sort": "scission of its O–H bond", "lengths_at_its_top_Å": {"O–H, parting": 1.18}, "bader_charge_of_the_gas's_atoms_at_its_end_e": -1.14, "barrier_eV": {"r²SCAN+rVV10": 0.31, "rev-vdW-DF2": 0.32, "optB88-vdW": 0.37, "spread": "0.06 eV (19%)"}, "top_eV": {"r²SCAN+rVV10": -0.83, "rev-vdW-DF2": -0.65, "optB88-vdW": -0.63, "spread": "0.20 eV (24%)"}, "vibrations": "calculated", "log10_prefactor_per_second_at_250_C": 12.6}, "log10_rate_of_the_fastest_reaction_per_site_per_second": {"r²SCAN+rVV10": [5.6, 5.5, 5.5], "rev-vdW-DF2": [5.6, 5.5, 5.5], "optB88-vdW": [5.6, 5.5, 5.5], "spread": [0.0, 0.0, 0.0]}, "other_reactions": [{"equation": "EtOH → C₂H₅O* + H*, by C–H scission", "doubts": ["Some of these results are doubtful; see the notes after them."], "notes_on_the_results": {"doubts": ["Its reaction energy is that of a lower form of the product, to which no way was calculated."]}}]}, "Si₃N₄": {"cell": "1.16 nm², 105 atoms before the gas, 1×1 k-points and 540 eV", "whole_molecule": {"held_by": "1 hydrogen bond between its H and the face's N and 2 hydrogen bonds between its O and the face's H", "shortest_distances_Å": {"its H to the face's N": 1.91, "its O to the face's H": 2.01}, "bader_charge_of_the_bound_molecule_e": -0.04, "binding_energy_eV": {"r²SCAN+rVV10": -0.88, "rev-vdW-DF2": -0.81, "optB88-vdW": -0.9, "HSE06-D3(BJ)": -0.88, "ωB97M-V": -0.84, "spread": "0.09 eV (10%)"}, "vibrations": "calculated", "desorption": {"log10_prefactor_per_second_at_250_C": 16.6, "log10_rate_constant_per_second": {"r²SCAN+rVV10": [7.3, 9.1, 10.3], "rev-vdW-DF2": [8.1, 9.7, 10.8], "optB88-vdW": [7.1, 8.9, 10.1], "HSE06-D3(BJ)": [7.4, 9.1, 10.3], "ωB97M-V": [7.8, 9.5, 10.6], "spread": [1.0, 0.8, 0.7]}}}, "fastest_reaction_by_r²SCAN+rVV10_at_250_C": {"equation": "EtOH → OEt* + H*, by O–H scission, opening one of the face's Si–N bonds", "doubts": ["Some of these results are doubtful; see the notes after them."], "sort": "scission of its O–H bond", "lengths_at_its_top_Å": {"O–H, parting": 1.87, "N–Si, parting": 1.9, "H–N, forming": 1.02, "O–Si, forming": 2.41}, "bader_charge_of_the_gas's_atoms_at_its_end_e": -0.49, "barrier_eV": {"r²SCAN+rVV10": 1.29, "rev-vdW-DF2": 1.23, "optB88-vdW": 1.26, "HSE06-D3(BJ)": 1.37, "ωB97M-V": 1.35, "spread": "0.14 eV (11%)"}, "top_eV": {"r²SCAN+rVV10": 0.41, "rev-vdW-DF2": 0.42, "optB88-vdW": 0.36, "HSE06-D3(BJ)": 0.49, "ωB97M-V": 0.51, "spread": "0.15 eV (37%)"}, "vibrations": "calculated", "log10_prefactor_per_second_at_250_C": 11.8, "notes_on_the_results": {"doubts": ["Its reaction energy is that of a lower form of the product, to which no way was calculated."]}}, "log10_rate_of_the_fastest_reaction_per_site_per_second": {"r²SCAN+rVV10": [-4.8, -3.8, -3.2], "rev-vdW-DF2": [-4.9, -3.9, -3.7], "optB88-vdW": [-4.2, -3.3, -2.9], "HSE06-D3(BJ)": [-5.8, -4.6, -3.9], "ωB97M-V": [-6.0, -4.8, -3.9], "spread": [1.8, 1.5, 1.0]}, "other_reactions": [{"equation": "NH₂* + EtOH → OEt* + NH₃", "r²SCAN+rVV10": {"reaction_energy_with_the_by_product_in_the_gas_eV": -0.73}}]}}, "inhibitor_layers": {"W(110)": {"form": "a layer of C₂H₅O from EtOH, held by O–W bonds (EtOH → C₂H₅O* + ½ H₂)", "molecules_in_the_cell": 10, "molecules_per_nm2": 6.7, "height_Å": 4.8, "bonds_to_the_face": {"O–W": {"for_each_molecule": 2.0, "mean_Å": 2.15}}, "share_of_the_face_hidden_from_above": 0.98, "widest_opening_from_above_Å": 0.6, "widest_opening_with_one_missing_Å": 1.3, "energy_of_adding_the_first_eV": {"r²SCAN+rVV10": -1.84, "rev-vdW-DF2": -1.68, "optB88-vdW": -1.75, "spread": "0.16 eV (9%)"}, "loss_by_heat": {"equation": "C₂H₅O* → C₂H₅* + O*", "doubts": ["Some of these results are doubtful; see the notes after them."], "top_eV": {"r²SCAN+rVV10": 0.79, "rev-vdW-DF2": 0.81, "optB88-vdW": 0.82, "spread": "0.03 eV (4%)"}, "reaction_energy_eV": {"r²SCAN+rVV10": -1.39, "rev-vdW-DF2": -1.13, "optB88-vdW": -1.13, "spread": "0.26 eV (19%)"}, "vibrations": "calculated and estimated", "log10_rate_of_crossing_its_top_per_molecule_per_second": {"r²SCAN+rVV10": [4.7, 6.3, 7.5], "rev-vdW-DF2": [4.4, 6.1, 7.3], "optB88-vdW": [4.2, 6.0, 7.2], "spread": [0.5, 0.3, 0.3]}, "notes_on_the_results": {"doubts": ["In C₂H₅O* → C₂H₅* + O* nothing was followed to the gas. Its products lie where the path ended, which may be far above their lowest places. So the molecule may decompose nearly as fast as it crosses that top.", "A path with a saddle 0.19 eV lower was passed over, for its poorer product or its other stages.", "The layer is crowded, in that its weakest molecule gains 1.1 eV less than a lone one in r²SCAN+rVV10. Any one molecule's loss can relieve that, so a fast loss may only thin the layer."]}}, "loss_by_H₂O": {"equation": "C₂H₅O* + H₂O → EtOH + OH*", "doubts": ["Some of these results are doubtful; see the notes after them."], "top_eV": {"r²SCAN+rVV10": -0.53, "rev-vdW-DF2": -0.34, "optB88-vdW": -0.36, "spread": "0.19 eV (36%)"}, "reaction_energy_with_the_by_product_in_the_gas_eV": {"r²SCAN+rVV10": -0.55, "rev-vdW-DF2": -0.47, "optB88-vdW": -0.39, "spread": "0.16 eV (29%)"}, "vibrations": "calculated", "log10_rate_per_molecule_per_second": {"r²SCAN+rVV10": [5.8, 5.6, 5.3], "rev-vdW-DF2": [5.2, 4.6, 4.0], "optB88-vdW": [5.4, 4.7, 4.2], "spread": [0.6, 1.0, 1.3]}, "notes_on_the_results": {"doubts": ["This is of H₂O's binding. The face has rearranged under the bound molecule, in that 1 of its W–O bonds parted. The binding includes that, and no barrier to it was searched for.", "The layer is crowded, in that its weakest molecule gains 1.1 eV less than a lone one in r²SCAN+rVV10. Any one molecule's loss can relieve that, so a fast loss may only thin the layer."]}}}, "Si₃N₄": {"form": "a layer of C₂H₅O and H from EtOH, held by O–Si bonds, in which each molecule has opened one of the face's own bonds (EtOH → C₂H₅O* + H*)", "doubts": ["Some of these results are doubtful; see the notes after them."], "molecules_in_the_cell": 2, "molecules_per_nm2": 1.7, "height_Å": 3.8, "bonds_to_the_face": {"O–Si": {"for_each_molecule": 1.0, "mean_Å": 1.65}}, "share_of_the_face_hidden_from_above": 0.34, "widest_opening_from_above_Å": 6.7, "widest_opening_with_one_missing_Å": 8.9, "face's_protons_left_in_the_cell": {"N–H": 17}, "energy_of_adding_the_first_eV": {"r²SCAN+rVV10": -1.98, "rev-vdW-DF2": -1.71, "optB88-vdW": -1.88, "HSE06-D3(BJ)": -1.9, "ωB97M-V": -1.98, "spread": "0.27 eV (14%)"}, "notes_on_the_results": {"doubts": ["By r²SCAN+rVV10 this form wouldn't be taken up in 100 s at 100 Pa and then stay for a second, between 100 and 300 °C, so the layer may not form.", "The layer that we call full hides 34% of the face, not counting the face's own groups, and has an opening 6.7 Å wide. One more molecule can be added, and only our criterion on its energy stops the layer there.", "Its first molecule's energy is -1.98 eV in r²SCAN+rVV10, where the separate calculation of its reactions on the clean face gave -1.26, at another site or in another pose or cell."]}}}, "precursor_on_a_full_layer": {"W(110)": {"note": "These take the layer as given, though r²SCAN+rVV10 doesn't show it to stay at 150 or 250 or 350 °C.", "cell": "1.48 nm², with 164 atoms in the slab and its layer, 2×2 k-points and a cutoff of 540 eV", "whole_molecule": {"held_by": "no bond or hydrogen bond, going by distances", "shortest_distances_Å": {"its Hf to an inhibitor's H": 3.27}, "height_of_its_Hf_above_the_undisturbed_layer's_highest_heavy_atom_Å": 3.2, "bader_charge_of_the_bound_molecule_e": 0.02, "binding_energy_eV": {"r²SCAN+rVV10": -0.73, "rev-vdW-DF2": -0.61, "optB88-vdW": -0.92, "spread": "0.31 eV (42%)"}, "vibrations": "estimated", "desorption": {"log10_rate_constant_per_second": {"r²SCAN+rVV10": [11.7, "at once", "at once"], "rev-vdW-DF2": ["at once", "at once", "at once"], "optB88-vdW": [9.4, 11.3, 12.5]}}}, "fastest_reaction_by_r²SCAN+rVV10_at_250_C": {"equation": "Hf(NMe₂)₄ → C₈H₂₃HfN₄* + H*, by C–H scission", "doubts": ["Some of these results are doubtful; see the notes after them."], "sort": "scission of one of its C–H bonds", "lengths_at_its_top_Å": {"C–H, parting": 1.79}, "barrier_eV": {"r²SCAN+rVV10": 2.17, "rev-vdW-DF2": 2.37, "optB88-vdW": 2.38, "spread": "0.21 eV (10%)"}, "top_eV": {"r²SCAN+rVV10": 1.44, "rev-vdW-DF2": 1.76, "optB88-vdW": 1.46, "spread": "0.32 eV (22%)"}, "reaction_energy_eV": {"r²SCAN+rVV10": 0.33, "rev-vdW-DF2": 0.55, "optB88-vdW": 0.28, "spread": "0.27 eV (82%)"}, "vibrations": "estimated", "log10_prefactor_per_second_at_250_C": 10.1, "notes_on_the_results": {"doubts": ["Its saddle wasn't followed down to the reactants and the products.", "Its product has a HfC₈H₂₃N₄ with no bond to the face or the layer. Whether that would stay wasn't calculated.", "The search moved inhibitors by up to 1.5 Å across the face, and the energies include that. No barrier to those moves was calculated, so the layer may block more than this shows."]}}, "log10_rate_of_the_fastest_reaction_per_site_per_second": {"r²SCAN+rVV10": [-20.9, -17.9, -15.9], "rev-vdW-DF2": [-24.8, -21.0, -18.5], "optB88-vdW": [-21.2, -18.1, -16.0], "spread": [3.9, 3.1, 2.6]}, "other_reactions": [{"equation": "Hf(NMe₂)₄ → Hf(NMe₂)₃* + NMe₂*", "doubts": ["Its way in between the inhibitors wasn't followed all the way from the gas, and may have a higher point.", "Some of these results are doubtful; see the notes after them."], "r²SCAN+rVV10": {"reaction_energy_eV": 2.04}, "notes_on_the_results": {"doubts": ["Its product has a HfC₆H₁₈N₃ with no bond to the face or the layer. Whether that would stay wasn't calculated.", "The search moved inhibitors by up to 2.9 Å across the face, and the energies include that. No barrier to those moves was calculated, so the layer may block more than this shows."]}}, {"equation": "[C₂H₅O]* + Hf(NMe₂)₄ → NMe₂* + [C₂H₅O]Hf(NMe₂)₃, where the inhibitor's group is in square brackets", "doubts": ["Some of these results are doubtful; see the notes after them."], "r²SCAN+rVV10": {"reaction_energy_with_the_by_product_in_the_gas_eV": -0.06}, "notes_on_the_results": {"doubts": ["Its saddle wasn't followed down to the reactants and the products.", "The surface without what leaves was built afresh from the undisturbed layer, which gave a lower form than the search's own. No path to that form was searched."]}}]}, "Si₃N₄": "It wasn't calculated, since this layer isn't shown to stay at any of these temperatures, by any of the methods."}, "precursor_on_a_layer_with_one_molecule_missing": {"W(110)": {"note": "These take the layer as given, though r²SCAN+rVV10 doesn't show it to stay at 150 or 250 or 350 °C.", "cell": "1.48 nm², with 156 atoms in the slab and its layer, 2×2 k-points and a cutoff of 540 eV", "whole_molecule": {"held_by": "no bond or hydrogen bond, going by distances", "shortest_distances_Å": {"its N to an inhibitor's H": 2.54}, "height_of_its_Hf_above_the_undisturbed_layer's_highest_heavy_atom_Å": 3.5, "bader_charge_of_the_bound_molecule_e": 0.02, "binding_energy_eV": {"r²SCAN+rVV10": -0.71, "rev-vdW-DF2": -0.57, "optB88-vdW": -0.84, "spread": "0.27 eV (38%)"}, "vibrations": "estimated", "desorption": {"log10_rate_constant_per_second": {"r²SCAN+rVV10": [11.9, "at once", "at once"], "rev-vdW-DF2": ["at once", "at once", "at once"], "optB88-vdW": [10.4, 12.1, "at once"]}}}, "fastest_reaction_by_r²SCAN+rVV10_at_250_C": {"equation": "Hf(NMe₂)₄ → C₈H₂₃HfN₄* + H*, by C–H scission", "doubts": ["Some of these results are doubtful; see the notes after them."], "sort": "scission of one of its C–H bonds", "lengths_at_its_top_Å": {"C–H, parting": 1.89}, "barrier_eV": {"r²SCAN+rVV10": 1.36, "rev-vdW-DF2": 1.46, "optB88-vdW": 1.44, "spread": "0.10 eV (7%)"}, "reaction_energy_eV": {"r²SCAN+rVV10": 0.48, "rev-vdW-DF2": 0.84, "optB88-vdW": 0.58, "spread": "0.36 eV (75%)"}, "vibrations": "estimated", "log10_prefactor_per_second_at_250_C": 10.7, "notes_on_the_results": {"doubts": ["By r²SCAN+rVV10 at 250 °C its H could return within a second, so its rate holds only if that H is carried off.", "The search met a form of the layer that lies 0.21 eV below the one that it was given, and its energies count from that."]}}, "log10_rate_of_the_fastest_reaction_per_site_per_second": {"r²SCAN+rVV10": [-11.0, -9.8, -8.9], "rev-vdW-DF2": [-14.0, -12.3, -11.1], "optB88-vdW": [-10.7, -9.4, -8.6], "spread": [3.3, 2.9, 2.5]}, "notes_on_the_results": {"doubts": ["The search met a form of the layer that lies 0.21 eV below the one that it was given, and its energies count from that."]}}, "Si₃N₄": "It wasn't calculated, since this layer isn't shown to stay at any of these temperatures, by any of the methods."}, "comparison": {"about": "These are calculated steps on ideal slabs, and no forecast of whether or where a film grows, even where the methods agree. A rule that we built on such steps called 22 of 50 published cases of selective deposition rightly (44%), where always saying “no selectivity” gets 25. What follows comes from the same states as the rates above. The precursor's uptake is how often an empty site gains it for at least a second. Where the bound molecule stays that long, every collision is assumed to count, less any that a calculated saddle before that state turns back. Otherwise it's the collisions times the chance of its likeliest reaction that leaves its central atom there. It has a range where a product can fall back or carry that atom off, or where the whole molecule, if it ignored its neighbours, would fill most sites but leaves within a second, as the further step that uses that state up takes a second or no time. Where r²SCAN+rVV10 has a by-product leave within that second, its calculated exit is the further step, and gives no range. By our own criterion the inhibitor stays where a lone molecule takes the layer's form within 100 s at 100 Pa, and then can't return to the gas within a second. A form that loses an H to a metal, or an acidic one to a bare metallic nitride's N or a metal's adsorbed O (whose hop to the metal is assumed), stays instead unless it's over 0.2 eV uphill in free energy, with that H adsorbed or gone as H₂ at 0.1 Pa, and always where we lack the H's energy. The layer is then taken to be complete, unless heat removes one of its molecules, or takes one over the top of a scission on a metal (other than a β hydrogen's), within a second, which may only thin it, and the precursor then has no rate. Nor has it where a form that wouldn't last crosses such a top, or loses one of two fragments other than H, sooner than it returns to the gas. Otherwise, where no form stays the surface is taken to be clean, though a few molecules may still break there, and where only another form does, whose layer wasn't calculated, the precursor has no rate. A layer is full by our own cut-off on what a further molecule gains, and a missing molecule's site is as it was before the inhibitor came. Further bonds, cross-links and reactions of a molecule's leftover ligands are left out, and only a few sorts of loss were searched. A form that has given off a by-product is assumed not to return, though on a hydroxylated oxide it might, by taking a neighbouring OH's proton.", "the_inhibitor's_fate": {"W(110)": {"r²SCAN+rVV10": ["thins or decomposes", "thins or decomposes", "thins or decomposes"], "rev-vdW-DF2": ["thins or decomposes", "thins or decomposes", "thins or decomposes"], "optB88-vdW": ["thins or decomposes", "thins or decomposes", "thins or decomposes"]}, "Si₃N₄": {"r²SCAN+rVV10": ["doesn't stay by the paths that were found", "doesn't stay by the paths that were found", "doesn't stay by the paths that were found"], "rev-vdW-DF2": ["doesn't stay by the paths that were found", "doesn't stay by the paths that were found", "doesn't stay by the paths that were found"], "optB88-vdW": ["doesn't stay by the paths that were found", "doesn't stay by the paths that were found", "doesn't stay by the paths that were found"], "HSE06-D3(BJ)": ["doesn't stay by the paths that were found", "doesn't stay by the paths that were found", "doesn't stay by the paths that were found"], "ωB97M-V": ["doesn't stay by the paths that were found", "doesn't stay by the paths that were found", "doesn't stay by the paths that were found"]}}, "log10_of_the_precursor's_uptake_on_W(110)_over_that_on_Si₃N₄": {"without the inhibitor": {"r²SCAN+rVV10": [0.8, 2.3, 3.5], "rev-vdW-DF2": [3.5, 4.9, 5.8], "optB88-vdW": [0.3, 1.9, 3.3], "spread": [3.2, 3.0, 2.5]}}, "at_250_C": {"the inhibitor": "By r²SCAN+rVV10, on W(110) the inhibitor thins or decomposes, and on Si₃N₄ it doesn't stay by the paths that were found. On W(110) heat breaks up a better-held molecule of the layer in very roughly 10^-6 s (C₂H₅O* → C₂H₅* + O*, -1.4 eV), though its fragments may rejoin. What that leaves can differ from the calculated gap. On W(110) H₂O removes a better-held molecule of the layer in about 10^-6 s (C₂H₅O* + H₂O → EtOH + OH*, -0.5 eV), which may only thin it, as it's crowded. What that leaves can differ from the calculated gap. On Si₃N₄ the inhibitor would react in about 10^3.8 s, so a longer dose or a slightly lower barrier would leave some of it. ", "without the inhibitor": "By r²SCAN+rVV10, on W(110) the precursor binds by 4.0 eV and stays, and is assumed to be taken up at every collision, which is an upper limit, as any barrier on its way in is left out. On Si₃N₄ the precursor is taken up by reacting (N–H* + Hf(NMe₂)₄ → N–Hf(NMe₂)₃* + HNMe₂), at about 10^2 s⁻¹. Its calculated uptake is at least tenfold faster on W(110) by all 3 methods. It's over 1 s⁻¹ on both by r²SCAN+rVV10 and optB88-vdW."}}, "run_times": {"about": "Measured hours of all the calculations that this pair draws on, most of which other records share. A card is a GPU.", "programs": ["dft", "dft", "PET-MAD-S 1.6.0", "simple-dftd3 1.7"], "r²SCAN+rVV10": {"core_hours": 1702.46}, "rev-vdW-DF2": {"core_hours": 185.69}, "optB88-vdW": {"core_hours": 181.58}, "HSE06-D3(BJ)": {"core_hours": 1.66, "card_hours": 0.11}, "ωB97M-V": {"core_hours": 4.02, "card_hours": 0.2}, "searches, and other runs": {"core_hours": 667.35, "card_hours": 0.24}}}